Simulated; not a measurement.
{"formula": "MnNi5Al4", "space_group": "P4/mmm", "property": "plasma frequency and Fermi velocity", "method": {"name": "r²SCAN", "program": "The DFT code and BoltzTraP2 26.3.1", "known_error": "In our tests on 28 metals, its plasma frequencies missed the measured ones by 13% in the median and were mostly too high, most of all in the magnets Fe and FeSn, at 1.7 and 2.6 times the measured."}, "notes": ["BoltzTraP2 interpolated the bands from 1071 irreducible k-points. The sums over the Fermi surface are at 300 K, without spin–orbit coupling. The plasma frequency is Drude's, unscreened. All electrons are taken to have one mean free path λ, which isn't calculated. Correlations that make electrons heavier are left out.", "These are the figures of the magnetic order that is given, and can change much with that order.", "The remaining notes are on the crystal's structure and ground state.", "r²SCAN can give a metal moments that are too large, or that the real one lacks, and can choose the wrong order."], "caution": "The crystal's structure or ground state is in some doubt; see the notes after the results.", "values": {"plasma_frequency_eV": 5.86, "rms_fermi_velocity_1e5_m_per_s": 5.85, "resistivity_times_mean_free_path_1e-16_ohm_m2": 8.95, "lowest_plasma_frequency_eV": 5.5, "highest_plasma_frequency_eV": 6.03, "resistivity_times_mean_free_path_along_best_axis_1e-16_ohm_m2": 8.44, "resistivity_times_mean_free_path_along_worst_axis_1e-16_ohm_m2": 10.2, "spin_polarisation_of_current_percent": 23}, "structure": {"cell": {"a": 2.87, "c": 14.404}, "sites": [["Mn", "1a", 0, 0, 0], ["Ni", "1d", 0.5, 0.5, 0.5], ["Ni", "2h", 0.5, 0.5, 0.1042], ["Ni", "2h", 0.5, 0.5, 0.3021], ["Al", "2g", 0, 0, 0.2025], ["Al", "2g", 0, 0, 0.401]], "relaxed_in": "r²SCAN", "starting_structure": "a calculated one from the Alexandria database"}, "ground_state": {"method": "r²SCAN", "program": "dft", "energy_above_hull_meV_per_atom": 19, "magnetic_order": "ferromagnetic", "kind_of_order_is_decided_in_this_method": false}, "notes_on_the_results": {"notes": ["The plasma frequency is 6.03 eV in the ab plane and 5.50 along c, with a root mean square of 5.86.", "The resistivity times λ is 8.44 × 10⁻¹⁶ Ω m² in the ab plane and 10.2 along c, with a harmonic mean of 8.95.", "The mean plasma frequency is 4.60 eV for the majority spin and 3.63 eV for the minority spin, which add in squares. In these sums the two spins have 0.19 and 0.27 states per eV and atom, with root-mean-square velocities of 7.17 and 4.73 × 10⁵ m/s. With one relaxation time, the current's spin polarisation is 23%, in favour of the majority spin.", "The remaining notes are on the crystal's structure and ground state.", "The magnetic order is undecided, since the lowest states are too close to rank with confidence."]}, "run_times": {"this_property": ["r²SCAN single point with band energies, 8 runs (10 atoms, 1,152 k-points, spin-polarised): from 15 s (bands at 84 k-points) to 33 s (bands at 455 k-points) on 16 vCPUs (AMD EPYC), summing to 3.1 min.", "BoltzTraP2, band interpolation and Boltzmann transport, 4 runs (10 atoms): from 11 s (14 bands, 84 irreducible k-points) to 27 s (16 bands, 1,071 irreducible k-points) on 4 vCPUs (AMD EPYC), summing to 61 s.", "Together these used 54 vCPU-minutes."]}}